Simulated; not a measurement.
{"formula": "Sr2YbNbO6", "space_group": "P2_1/c", "property": "relaxed structure and ground state", "method": {"name": "r²SCAN", "program": "dft", "spin_orbit_shift_from": {"band gap": "r²SCAN+SOC", "formation energy": "r²SCAN+SOC"}, "in_general": "The crystal is relaxed with density functional theory in a plane-wave PAW code, using r²SCAN, a meta-GGA functional, with spin. DFT starts from a learned potential's guess (PET-MAD or PET-OMat) where that lies near the starting structure, and from the starting structure too where the guess goes far. A few collinear magnetic orders are tried wherever a moment survives, and the relaxation keeps the starting symmetry unless such an order lowers it. All this is at 0 K, for perfectly ordered crystals, without zero-point energy, spin–orbit coupling, a Hubbard U or long-range dispersion forces.", "caveats": ["r²SCAN binds trivalent Yb too weakly, by about 0.6 eV for each Yb atom beyond its usual error, and divalent YbCl₂ by 0.4, in our tests against measurement. It also puts Yb's filled 4f levels too high, which narrows the gap of a compound of divalent Yb or closes it.", "The edges weren't searched for, so the gap with spin–orbit coupling may be narrower."]}, "notes": ["r²SCAN binds trivalent Yb too weakly, by about 0.6 eV for each Yb atom beyond its usual error, and divalent YbCl₂ by 0.4, in our tests against measurement. It also puts Yb's filled 4f levels too high, which narrows the gap of a compound of divalent Yb or closes it."], "values": {"volume_Å3_per_atom": 13.83, "density_g_per_cm3": 6.45, "formation_energy_eV_per_atom": -3.295, "cohesive_energy_eV_per_atom": 6.2, "band_gap_eV": 1.04, "least_direct_gap_eV": 1.05, "formation_energy_with_spin_orbit_eV_per_atom": -3.307, "band_gap_with_spin_orbit_eV": 0.79, "magnetic_order": "antiferromagnetic", "net_spin_moment_μB_per_formula_unit": 0.0, "largest_atomic_spin_moment_μB": 0.94}, "structure": {"cell": {"a": 5.786, "b": 5.833, "c": 10.013, "beta": 125.09}, "sites": [["Sr", "4e", 0.257, 0.0336, 0.7498], ["Yb", "2a", 0, 0, 0], ["Nb", "2d", 0.5, 0, 0.5], ["O", "4e", 0.1867, 0.0221, 0.2631], ["O", "4e", 0.2654, 0.7019, 0.0383], ["O", "4e", 0.3435, 0.2257, 0.0427]], "relaxed_in": "r²SCAN", "starting_structure": "a measured one from the Crystallography Open Database", "before_relaxation": {"space_group": "P2_1/c", "cell": {"a": 5.791, "b": 5.822, "c": 10.031, "beta": 125.13}, "sites": [["Sr", "4e", 0.2549, 0.0271, 0.7489], ["Yb", "2a", 0, 0, 0], ["Nb", "2d", 0.5, 0, 0.5], ["O", "4e", 0.192, 0.015, 0.262], ["O", "4e", 0.265, 0.699, 0.035], ["O", "4e", 0.338, 0.227, 0.037]]}}, "measured": ["Measured at 295 K: a = 5.791 Å, b = 5.822 Å, c = 10.031 Å and β = 125.13° (Yang et al., Acta Crystallographica B, 1999; COD 2003132). The relaxed volume is the same. In the measured cell, the relaxed fractional coordinates put every atom within 0.06 Å of its measured place."], "notes_on_the_results": {"notes": ["Relaxed Sr₂YbNbO₆: space group P2_1/c, 20 atoms in the primitive cell, 13.83 Å³ per atom, 6.45 g/cm³", "Neighbours: Sr has 10 O (8 at 2.52 to 2.90 and 2 at 3.28 to 3.31 Å) [2 more O at 3.45 to 3.49 Å]. Yb has 6 O (4 at 2.20 and 2 at 2.21 Å) [YbO₆ octahedron]. Nb has 6 O (2 at 1.99 and 4 at 2.00 Å) [NbO₆ octahedron]. O1 has 1 Nb at 2.00 Å, 1 Yb at 2.20 Å and 4 Sr (2 at 2.52 to 2.64 and 2 at 3.28 to 3.31 Å). O2 has 1 Nb at 1.99 Å, 1 Yb at 2.20 Å and 3 Sr (1 at 2.55, 1 at 2.79 and 1 at 2.90 Å). O3 has 1 Nb at 2.00 Å, 1 Yb at 2.21 Å and 3 Sr (1 at 2.53, 1 at 2.78 and 1 at 2.90 Å). The shortest Sr–Yb distance is 3.40 Å and Sr–Nb 3.41 Å.", "Formation energy: −3.295 eV per atom, from fcc Sr (space group Fm-3m, ferromagnetic in r²SCAN, unlike the real metal; the moments lower it by about 8 meV per atom), fcc Yb (space group Fm-3m), bcc Nb (space group Im-3m) and O₂ molecules.", "Magnetism: antiferromagnetic, with no net moment. Spins are opposed in 3/5 of the Yb–Yb pairs at 5.80 Å and in none at 5.83 Å. The spins form alternating (1 0 −2) layers, 4.7 Å apart. The moments within atomic spheres, whose radii are about 0.4 of each atom's shortest bond and so grow with it, are Yb ±0.94 μB.", "This is the lowest state found from nine collinear starts. On the structure relaxed from parallel spins, rougher runs with fewer k-points give the states these energies in meV per Yb, by the share of Yb–Yb pairs that are opposed: this order (all at 5.77 Å, all at 5.79 Å, none at 5.82 Å and none at 5.85 Å), −5.4; all at 5.77 Å, none at 5.79 Å, all at 5.82 Å and none at 5.85 Å, −5.0; none at 5.77 Å, half at 5.79 Å, half at 5.82 Å and none at 5.85 Å, −4.8; parallel, 0. With each relaxed and with the full k-points, this state lies 7.1 meV per Yb below parallel spins. The list leaves out further states, from 0.0 up.", "Band gap (r²SCAN): 1.04 eV, indirect. The least direct gap is 1.05 eV. That is in the zone of the magnetic cell, which is twice as large as the crystal's primitive cell and folds its bands.", "Band gap in r²SCAN, with spin–orbit coupling: 0.79 eV, against 1.04 eV without it. The edges weren't searched for, so the gap with it may be narrower.", "Spin moments in μB with the coupling (and without it, on the same k-mesh), started from the ground state's own along c: Yb 0.86 (0.94). Orbital moments aren't counted.", "In r²SCAN the coupling lowers the formation energy by 0.012 eV per atom, to −3.307."]}, "run_times": {"this_calculation": ["r²SCAN single point, 2 runs (20 atoms): 37 s (48 k-points, light settings) and 4.5 min (36 k-points, spin-polarised) on 4 vCPUs (Intel Xeon).", "r²SCAN single point, 14 runs (spin-polarised): from 15 s (20 atoms, 48 k-points, light settings) to 3.6 min (20 atoms, 160 k-points) on 16 vCPUs, summing to 19 min.", "r²SCAN relaxation, 2 runs (spin-polarised): 4.6 min (20 atoms, 72 k-points, 7 steps) and 5.1 min (40 atoms, 16 k-points, 6 steps) on 16 vCPUs.", "r²SCAN single point with band energies, 2 runs (40 atoms, 80 k-points, spin-polarised): 4.9 min (bands at 43 k-points) and 5.1 min (bands at 56 k-points) on 16 vCPUs (AMD EPYC).", "r²SCAN+SOC single point with band energies (40 atoms, 12 k-points, bands at 14 k-points): 24 min on 16 vCPUs (AMD EPYC).", "Together these used 17 vCPU-hours."]}}